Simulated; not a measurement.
{"formula": "Rb4TlLa3S8", "space_group": "R-3m", "property": "electric field gradients and quadrupole couplings", "method": {"name": "r²SCAN+rVV10", "program": "dft", "known_error": "In our tests on 74 crystals, 83 quadrupole couplings of various elements lay typically 10% from the measured ones, and within 25% four times in five, though small ones can be far off."}, "notes": ["The gradients are for atoms at rest. Vzz is the tensor's principal value of largest size. A coupling is the size of eQVzz/h, for the isotope's tabulated quadrupole moment Q (Stone, IAEA, INDC(NDS)-0833, 2021). A site's number counts its element's sites in the structure's order.", "Spin–orbit coupling is left out, which can move the gradients at and beside Tl. In our tests it moved some heavy elements' by next to nothing, and Bi's in Bi₂Se₃ by over half.", "We haven't compared a gradient at Tl with measurement, so the known error doesn't cover it.", "The remaining notes are on the crystal's structure and ground state.", "Without spin–orbit coupling, a narrow gap in r²SCAN+rVV10 of a compound of Sb, Te, Hg or Tl can be too wide as well as too narrow."], "structure": {"cell": {"a": 8.45, "c": 22.925}, "sites": [["Rb", "3a", 0, 0, 0], ["Rb", "9e", 0.5, 0, 0], ["Tl", "3b", 0, 0, 0.5], ["La", "9d", 0.5, 0, 0.5], ["S", "6c", 0, 0, 0.2339], ["S", "18h", 0.1622, 0.8378, 0.5671]], "relaxed_in": "r²SCAN+rVV10", "starting_structure": "a calculated one from the Alexandria database"}, "values": {"sites": {"Rb1": {"Vzz_1e21_V_per_m2": -3.97, "asymmetry": 0.0, "isotope": "87Rb", "quadrupole_coupling_size_MHz": 12.8, "highest_NQR_line_MHz": 6.41}, "Rb2": {"Vzz_1e21_V_per_m2": -5.58, "asymmetry": 0.06, "isotope": "87Rb", "quadrupole_coupling_size_MHz": 18.0, "highest_NQR_line_MHz": 9.01}, "Tl": {"Vzz_1e21_V_per_m2": 1.44, "asymmetry": 0.0}, "La": {"Vzz_1e21_V_per_m2": 6.27, "asymmetry": 0.06, "Vzz_axis": "at 71° to its shortest bond (to S)", "isotope": "139La", "quadrupole_coupling_size_MHz": 31.2, "highest_NQR_line_MHz": 6.69}, "S1": {"Vzz_1e21_V_per_m2": 0.73, "asymmetry": 0.0, "isotope": "33S", "quadrupole_coupling_size_MHz": 1.23, "highest_NQR_line_MHz": 0.615}, "S2": {"Vzz_1e21_V_per_m2": 8.6, "asymmetry": 0.04, "isotope": "33S", "quadrupole_coupling_size_MHz": 14.4, "highest_NQR_line_MHz": 7.22}}}, "ground_state": {"method": "r²SCAN+rVV10", "program": "dft", "energy_above_hull_meV_per_atom": 54, "magnetic_order": "none"}, "notes_on_the_results": {"notes": ["Among the atoms of La, Vzz lies along 3 different directions."]}, "run_times": {"this_property": ["r²SCAN+rVV10 single point with electric field gradients (16 atoms, 108 k-points): 18 s on 16 vCPUs (Intel Xeon)."]}}